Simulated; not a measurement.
{"formula": "Fr3MnBr5", "space_group": "I4/mcm", "property": "refractive index and optical absorption", "method": {"name": "r²SCAN+U+rVV10 by independent particles, moved to HSE06's gap, without excitons, local fields, phonons or spin–orbit coupling", "program": "dft", "known_error": "We have no test on magnets, and in our tests on 54 other crystals with direct gaps over 1.2 eV, it missed the refractive index measured below the gap by 3% on average."}, "notes": ["In a magnet one shift for all transitions is crude, and those within an ion's own shell, which colour many such crystals, are missing.", "Spin–orbit coupling, which is left out, narrows the band gap by an estimated 0.17 eV, and may move the onsets by as much.", "The onsets share the error of HSE06's gap. We have no test on such salts of divalent manganese, and in our tests on ten ionic halides without moments, to which it gave 4 to 6 eV, HSE06 was 1.1 to 2.6 eV narrower than the measured band gap.", "The remaining notes are on the crystal's structure and ground state.", "Nearly all the compounds of Fr from which the hull is built are copies of like elements' compounds, so a missing competing phase is likelier than usual.", "In our tests on five chlorides and bromides, the gap in r²SCAN with a U was up to 1.5 eV too narrow.", "With spin–orbit coupling a gap in r²SCAN+U+rVV10 is usually too narrow, so it needn't be nearer the real one than the gap without.", "r²SCAN+U+rVV10 can choose the wrong magnetic order, or give one to a crystal that really has none."], "caution": "The crystal's structure or ground state is in some doubt; see the notes after the results.", "structure": {"cell": {"a": 9.636, "c": 15.607}, "sites": [["Fr", "4a", 0, 0, 0.25], ["Fr", "8h", 0.1563, 0.6563, 0], ["Mn", "4b", 0, 0.5, 0.25], ["Br", "4c", 0, 0, 0], ["Br", "16l", 0.1483, 0.6483, 0.3442]], "relaxed_in": "r²SCAN+U+rVV10 (U = 1.7 eV on Mn)", "starting_structure": "a guess, made by putting other elements into another crystal's structure, with its cell estimated from like compounds, by learned potentials and a fit to DFT's volumes"}, "values": {"refractive_index_at_long_wavelengths": 1.74, "electronic_permittivity": 3.03, "refractive_index_at_589_nm": 1.77, "birefringence_at_long_wavelengths": 0.001, "birefringence_at_589_nm": 0.001, "abbe_number": 35, "onset_of_direct_absorption_at_1_per_μm_eV": 4.77, "onset_above_band_gap_eV": 0.15, "onset_of_direct_absorption_at_10_per_μm_eV": 5.94, "direct_absorption_at_589_nm_per_μm": 0, "efficiency_of_an_ideal_solar_cell_0.5_μm_thick_by_direct_absorption_percent": 0.0}, "ground_state": {"method": "r²SCAN+U+rVV10", "program": "dft", "energy_above_hull_meV_per_atom": 16, "magnetic_order": "ferromagnetic", "kind_of_order_is_decided_in_this_method": false}, "notes_on_the_results": {"notes": ["Every transition is moved up by 0.66 eV, which makes the least direct gap 4.62 eV, as in HSE06. That is also its band gap.", "The transition across r²SCAN+U+rVV10's least direct gap, at Γ, is allowed: its Kane energy 2|p|²/m is 2.58 eV, as a mean over polarisations (3.9 across c and 0.00 along c). That is summed over the 2 transitions within about 0.03 eV of the lowest. Another strong transition lies only 0.08 eV higher, and isn't counted.", "The polarisations' onsets lie close together: their spread, from where one reaches 1 per μm to where all do, is 0.04 eV.", "Up to 12 eV, the mean ε₂, smoothed by 0.1 eV, has peaks of 2.1 at 6.4 eV and 4.4 at 8.2 eV.", "The remaining notes are on the crystal's structure and ground state.", "The magnetic order is undecided, since the lowest states are too close to rank with confidence.", "The gap depends on the order: in r²SCAN+U+rVV10 and on the same k-points, another state, with opposed spins and no net moment, has a gap that is 0.16 eV wider."]}, "run_times": {"this_property": ["HSE06 single point with band energies (18 atoms, 2×2×2 k-mesh, bands at 1 k-point, spin-polarised): 28 s on 32 vCPUs (Intel Xeon).", "r²SCAN+U+rVV10 single point with independent-particle optics, 2 runs (18 atoms, 75 k-points, spin-polarised): 84 s (1 k-point for the optics, 65 empty bands) and 19 min (131 empty bands, k·p interpolation between the k-points) on 16 vCPUs (Intel Xeon).", "Together these used 5.8 vCPU-hours."]}}